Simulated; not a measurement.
{"formula": "CsCrGe2Br8", "space_group": "P-3", "property": "magnetocrystalline anisotropy and orbital moments", "method": {"name": "r²SCAN with spin–orbit coupling, in the projected form, by second variation", "program": "dft", "known_error": "On insulators with first-row d³ or high-spin d⁵ ions in our tests, it missed the measured anisotropy by up to 0.35 meV per magnetic atom. On eight of those in the DFT code, second variation missed by up to 0.13 meV, which was half of that crystal's measured value, and gave the wrong sign for one with a tiny anisotropy. r²SCAN has no unique form for spins that can tilt. On 60 random magnets with small cells, in the DFT code but with older PAW data and coarser k-meshes, the spin–orbit part in its multicollinear form, which we trust less, differed from the projected form's by a median of 21%, and had the other sign for 6. In the projected form, second variation came within 10% of self-consistent runs for 56 of the 58 of those that had both."}, "notes": ["These values belong to the calculated collinear order, which may well not be the real one, and another order would have others.", "The anisotropy is for 0 K, and includes the dipolar energy. We haven't tested the orbital moments against measurements.", "An element's sites are numbered as they come in the structure.", "The remaining notes are on the crystal's structure and ground state.", "In our tests on five chlorides and bromides, the gap in r²SCAN with a U was up to 1.5 eV too narrow.", "r²SCAN+U+rVV10 can choose the wrong magnetic order, or give one to a crystal that really has none."], "caution": "Some of these results are doubtful; see the notes after them.", "structure": {"cell": {"a": 6.895, "c": 8.947}, "sites": [["Cs", "1a", 0, 0, 0], ["Cr", "1b", 0, 0, 0.5], ["Ge", "2d", "1/3", "2/3", 0.3393], ["Br", "2d", "1/3", "2/3", 0.0673], ["Br", "6g", 0.0711, 0.3268, 0.6625]], "relaxed_in": "r²SCAN+U+rVV10 (U = 1 eV on Cr)", "starting_structure": "a calculated one from the Alexandria database"}, "values": {"anisotropy_constant_MJ_per_m3": -0.02, "anisotropy_energy_meV_per_magnetic_atom": -0.046, "easy_plane_at_right_angles_to": "c", "direction_is_clear_of_the_known_error": false, "spin_magnetisation_T": 0.09, "orbital_moments_μB": {"spins along c": {"Cr": 0.01, "Br2": 0.002}, "spins along a": {"Cr": 0.018, "Br2": 0.003}}}, "ground_state": {"method": "r²SCAN+U+rVV10", "program": "dft", "energy_above_hull_meV_per_atom": 36, "magnetic_order": "ferromagnetic", "kind_of_order_is_decided_in_this_method": false}, "notes_on_the_results": {"notes": ["Spin–orbit coupling is added to the collinear state by second variation. In r²SCAN the spin moments within atomic spheres are Cr 2.82 μB. This calculation leaves out the U, so its moments and gap differ from the ground state's. Without spin–orbit coupling, and on a rough k-mesh, the gap is about 1.6 eV.", "The spins come out lying in the plane at right angles to c. Along c they cost 0.046 meV per magnetic atom more, so K = −0.0201 MJ/m³. K is less than semilocal functionals usually miss by in an insulator, so which direction is easier isn't settled.", "In meV per magnetic atom, the energy along a less that along c is made of −0.042 from spin–orbit coupling in second variation and −0.004 from the dipolar fields between the atoms (without a sample's shape). Half the change in each element's spin–orbit energy is Cs +0.000, Cr +0.032, Ge −0.002, Br −0.070. That splits what two elements cause together equally between them, and would add up to the first part if second order were exact.", "Orbital moments are means over a site's atoms, projected on orthogonalised (Löwdin) atomic orbitals, in second variation, and positive where parallel to the atom's spin.", "The anisotropy field 2|K|/M would be 0.53 T, but no field, magnetic hardness or energy product is given as a value, since K's sign isn't settled.", "The dipolar part is summed over the spin density of the run without spin–orbit coupling. It leaves out each atom's field on itself, taking an atom to be all the points that lie nearest to it.", "In its projected form, r²SCAN sees the spin density only along the direction that is being tested, so a tilt of the spins away from that direction has no exchange field.", "The finest k-mesh has 192 points, with a smearing of 0.05 eV. The directions are compared by their free energies at that smearing. The PAW data and the cutoff, of 528 eV, are the defaults of the DFT code.", "The remaining notes are on the crystal's structure and ground state.", "The magnetic order is undecided, since the lowest states are too close to rank with confidence."]}, "run_times": {"this_property": ["r²SCAN single point (12 atoms, 24 k-points, spin-polarised): 8 s on 4 vCPUs (Intel Xeon).", "NumPy and SciPy, dipolar sum over the spin density: 8 s on 4 vCPUs (Intel Xeon).", "r²SCAN single point with force-theorem magnetic anisotropy, continued from the converged state, 2 runs (12 atoms, 24 k-points, spin-polarised): 23 s and 54 s (192-point k-mesh for the non-self-consistent bands) on 4 vCPUs (Intel Xeon).", "Together these used 6.2 vCPU-minutes."]}}